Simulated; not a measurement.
{"step": "C2H5* → C2H4* + H*", "face": "ε-TaN(10-11)", "about": "Part of a network of reactions for the thermal atomic layer deposition of TaN on itself. The slab was cut from the crystal at rev-vdW-DF2's lattice (a = 5.210, c = 2.913 Å), and is 9.2 Å thick, with its lowest 58% of atoms held and N outermost. In rev-vdW-DF2 it had the lowest surface energy of 12 endings with the film's own formula, of 4 low-index faces that aren't polar, each in its smallest cell. In rev-vdW-DF2's tests of this slab with Cl, CO and an adatom, a finer k-mesh than the energies' moved an energy of adsorption by up to 0.02 eV (0.7%), a wider cell (where the site was the same) by 0.006 eV (0.3%), and more held layers by 0.03 eV (1.1%), where the percentages are of those energies' mean size. Vibrations are taken on a rigid slab, so by the reduced mass the stretch of a bond to one of its N, other than H's, can be a quarter or more too low. The film is taken to be this form of the crystal, though it may grow in another, or be amorphous.", "method": "Plane-wave PAW DFT in our DFT code. rev-vdW-DF2 made the structures and vibrations, from starts that learned potentials proposed, and r²SCAN+rVV10, optB88-vdW and RPBE are single points on those structures. optB88-vdW is close kin to rev-vdW-DF2, so their agreement shows little, and RPBE has no dispersion, so it binds large fragments too weakly. A star marks what is adsorbed. Each fragment is alone in its cell on a clean face, where a film that grows is crowded and rough. Energies are electronic, with no zero-point energy unless they say so. The slab is Ta48N48, with its lowest 56 atoms held, in a cell of 1.12 nm² by 25 Å, with a dipole correction. Its k-mesh is 2×2 shifted for structures and 3×3 shifted for energies, which are extrapolated from a Gaussian smearing of 0.2 eV. Each energy had a search for lower electronic states. rev-vdW-DF2's also tested for a magnet, and the other methods have spin only where it found one. Wavenumbers are with the slab held still, so by the reduced mass the stretch of a bond to one of its atoms is too low, by up to about half where that atom is much the lighter. Reactants and products are each at their lowest found, and apart, from runs that aren't among those timed here. Atoms count as bonded within 1.22 times the sum of their covalent radii plus 0.1 Å, and hollows of different stacking aren't told apart.", "search": "The learned potential PET-MAD began 18 scans and 40 guesses with the bonds half made, and refined the lowest, which it also tried at 24 other places. Another learned potential climbed from 32 copies of the lowest tops. DFT tried 1 of the lowest paths, and a lower one may exist. Moves between sites and conformers are taken to be faster than the step. One calculator jumped between all these structures, which is the likely cause of any warning on its trajectory's energy.", "known_errors": ["Against 15 barriers of small molecules on Ru, Rh, Ir and NiAl, derived from measurements (three are those of functionals that match molecular beams, one of them RPBE), the mean absolute error was 0.41 eV (46% of the mean size) in rev-vdW-DF2, 0.50 (55%) in r²SCAN+rVV10, 0.35 (39%) in optB88-vdW and 0.16 (18%) in RPBE. On average rev-vdW-DF2 put the 7 from the gas 0.56 eV (77%) too low, the 5 splittings on the surface 0.29 eV (31%) too low and the 3 recombinations 0.28 eV (22%) too high. In rev-vdW-DF2, 29 differences between them of over 0.2 eV (0.87 on average) were 58% off, and 86% had the right sign. So rev-vdW-DF2 missed our pass mark (0.2 eV and 25%, with differences under 50% off and 85% right in sign). RPBE met it. Trends between faces are barely tested. No measured case had a halogen, a precursor or a large ligand, or was on Mo or a silicide.", "A random 162 steps were searched again on PET-MAD alone, about three times as hard and from another seed. In rev-vdW-DF2 its top was over 0.1 eV lower (about 14% of a typical barrier) in 24, and that much higher in 11. Only 10 of the lower ones were converged saddles that lead to the products, and those were at most 0.5 eV lower.", "As a test of the program alone, VASP made r²SCAN+rVV10 single points on the same structures for 1099 steps of smaller fragments without spin. Its barriers differed from our DFT code's by a mean 0.004 eV (0.6% of their mean size), and by at most 0.03."], "outcome": "The top is a saddle that was converged on DFT's forces, with a negative curvature along its mode. DFT relaxations from its two sides gave the structures before and after it. Those could stop at 0.05 eV/Å, so either may be a shelf and no true minimum.", "top_above_the_reactants_eV": {"rev-vdW-DF2": 0.39, "r²SCAN+rVV10": 0.44, "optB88-vdW": 0.37, "RPBE": 0.31, "range": "0.13 eV, 34% of their mean size (0.07 eV without RPBE)"}, "reaction_energy_eV": {"rev-vdW-DF2": -0.78, "r²SCAN+rVV10": -0.86, "optB88-vdW": -0.8, "RPBE": -0.72, "range": "0.14 eV, 18% of their mean size (0.08 eV without RPBE)", "signs": "agree"}, "rates": {"about": "By transition-state theory, at kT/h over the highest in free energy of the top and the two sides, with no tunnelling, diffusion or count of equivalent paths. Where two fragments meet, a constant is per site, and is to be multiplied by both coverages. The adsorbate's atoms vibrate harmonically on a rigid slab, with imaginary modes and those under 50 cm⁻¹ raised to that, which understates the entropy of what is loosely bound.", "°C": [200, 300, 400], "forward": {"rev-vdW-DF2_zero_point_change_to_the_top_eV": -0.12, "rev-vdW-DF2_prefactor_over_the_top_at_300_°C_per_s": "9.3e+12", "log10_rate_constant_per_s": {"rev-vdW-DF2": [9.9, 10.5, 10.9], "r²SCAN+rVV10": [9.4, 10.1, 10.6], "optB88-vdW": [10.2, 10.7, 11.1], "RPBE": [10.8, 11.2, 11.5], "range": [1.4, 1.1, 0.9], "range_without_RPBE": [0.8, 0.6, 0.5]}}, "backward": {"rev-vdW-DF2_zero_point_change_to_the_top_eV": 0.01, "rev-vdW-DF2_prefactor_over_the_top_at_300_°C_per_s": "1.5e+13", "log10_rate_constant_per_s": {"rev-vdW-DF2": [0.5, 2.8, 4.4], "r²SCAN+rVV10": [-0.9, 1.6, 3.4], "optB88-vdW": [0.6, 2.8, 4.4], "RPBE": [2.0, 4.0, 5.4], "range": [2.9, 2.4, 2.0], "range_without_RPBE": [1.5, 1.2, 1.0]}}}, "in_rev-vdW-DF2": {"apart": {"C2H5*": "C to 2 Ta; C to 1 Ta; H to 1 Ta", "C2H4*": "C to 2 Ta; C to 1 Ta", "H*": "H to 2 Ta"}, "along_the_path": {"before": {"eV_against_the_top_on_the_structures_mesh": -0.08, "parting_C4–H7_Å": 1.2, "bonded": "C to 1 Ta (×2); H to 1 Ta"}, "top": {"eV_against_the_top_on_the_structures_mesh": 0.0, "parting_C4–H7_Å": 1.52, "bonded": "C to 1 Ta (×2); H to 2 Ta"}, "after": {"eV_against_the_top_on_the_structures_mesh": -0.46, "parting_C4–H7_Å": 2.83, "bonded": "C to 2 Ta; H to 1 Ta; C to 1 Ta; H to 2 Ta"}}, "at_the_top": {"bonds_to_the_slab_Å": {"C1–Ta(s)": [2.31], "C4–Ta(s)": [2.54], "H7–Ta(s)": [1.91, 2.17]}, "own_bonds_Å": {"C1–H2": 1.09, "C1–H3": 1.09, "C1–C4": 1.42, "C4–H5": 1.09, "C4–H6": 1.09}, "bader_charge_e": -0.48, "bader_charges_e": {"C1": -0.27, "H2": 0.05, "H3": 0.04, "C4": -0.1, "H5": 0.04, "H6": 0.06, "H7": -0.3}, "work_function_eV": {"clean": 4.28, "with_it": 3.96}, "d_band_centre_of_the_bonded_atoms_when_clean_eV": 0.93, "largest_move_of_a_slab_atom_Å": 0.12, "wavenumbers_cm-1": "626i 108 121 151 342 464 566 727 809 847 1058 1117 1207 1224 1394 1442 1550 3007 3027 3086 3118", "structure_Å": "C1 0.00 0.00 1.75; H2 -1.08 -0.18 1.76; H3 0.33 0.96 2.14; C4 0.89 -1.10 1.84; H5 0.48 -2.11 1.94; H6 1.87 -0.97 2.29; H7 1.52 -1.45 0.49; Ta(s) 0.71 0.01 -0.45; Ta(s) 2.00 -2.65 -1.24"}}, "run_times": ["a search for a fragment's poses with the learned potential PET-MAD (103 atoms): 159 s on 16 vCPUs (AMD EPYC).", "a search for a step's saddles with the learned potential PET-MAD (103 atoms): 947 s on 16 vCPUs (AMD EPYC).", "rev-vdW-DF2 search for a saddle and its ends in our DFT code, with the learned potential PET-MAD choosing the steps (103 atoms): 1,555 s on 16 vCPUs (Intel Xeon).", "rev-vdW-DF2 relaxation of a slab in our DFT code (96 atoms): 72 s on 16 vCPUs (AMD EPYC).", "rev-vdW-DF2 single point on a slab in our DFT code, with a search for lower electronic states, 3 runs (96 to 103 atoms): 51 to 1,028 s each on 16 vCPUs (AMD EPYC, Intel Xeon).", "r²SCAN+rVV10 single point on a slab in our DFT code, with a search for lower electronic states, 2 runs (96 to 103 atoms): 231 to 514 s each on 16 vCPUs (AMD EPYC, Intel Xeon).", "optB88-vdW single point on a slab in our DFT code, with a search for lower electronic states, 2 runs (96 to 103 atoms): 78 to 149 s each on 16 vCPUs (AMD EPYC, Intel Xeon).", "RPBE single point on a slab in our DFT code, with a search for lower electronic states, 2 runs (96 to 103 atoms): 96 to 153 s each on 16 vCPUs (Intel Xeon).", "searches for saddles and their ends with a learned potential, and not DFT (103 atoms): 30 s on one shared H100.", "rev-vdW-DF2 force constants of an adsorbate by finite differences in our DFT code, 2 runs (103 atoms): 550 to 1,751 s each on 16 vCPUs (AMD EPYC, Intel Xeon)."]}